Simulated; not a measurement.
{"formula": "NdFe2Ge2", "space_group": "I4/mmm", "property": "optical response and colour of a metal", "method": {"name": "r²SCAN", "program": "our DFT code", "known_error": "In our tests on 21 metals, its reflectance near 633 nm missed the measured one by 4 percentage points in the median, but by 19 to 28 in copper, TiN and AuAl₂, and in an earlier test by 38 in VN."}, "notes": ["The spectrum is that of independent particles, without local fields or spin–orbit coupling. The free electrons' damping isn't calculated, but taken as 0.1 eV. The transitions between bands are smeared by 0.1 eV, and their lifetimes, which would smooth peaks and dips, are left out.", "A reflectance is a flat surface's at normal incidence, and the colour is that of its mirror reflection in daylight. They and ε are means over polarisations. The film is free-standing and has that mean ε, and the sunlight is AM1.5G. The sphere is far smaller than the wavelength, and a value for a range is a mean over photon energy.", "These are the figures of the magnetic order that is given, and can change much with that order. The plasma energy and colour can be far off if the moments are false. The 4f electrons of Nd are held in the core, so every transition from or to them is missing.", "The lowest plasmon is taken as the first energy at which ε₁ rises through zero with an ε₂ under 2, or under 5 if that zero is sharp. The strongest peak of energy loss can lie far higher. Over 8 eV ε₁ often grazes zero, so the plasmon can be many eV wide, and another zero could have counted. Its energy hasn't been tested against measurement.", "The remaining notes are on the crystal's structure and ground state.", "Nd is calculated as trivalent, with its 4f electrons held in the core, so their moment and levels are left out. Its PAW file is pslibrary's, regenerated with an added f projector that was set by agreement with VASP.", "r²SCAN puts the magnetic metals Cr, Fe and Co too low in energy beside many of their compounds, so one that has been made can seem unstable, most of all where that element is among its competing phases.", "r²SCAN can give a metal moments that are too large, or that the real one lacks, and can choose the wrong order."], "structure": {"cell": {"a": 4.008, "c": 10.932}, "sites": [["Nd", "2a", 0, 0, 0], ["Fe", "4d", 0, 0.5, 0.25], ["Ge", "4e", 0, 0, 0.3822]], "relaxed_in": "r²SCAN", "starting_structure": "a calculated one from the Materials Project"}, "values": {"unscreened_plasma_energy_of_free_electrons_eV": 3.89, "least_unscreened_plasma_energy_over_polarisations_eV": 3.7, "polarisation_of_plasmon_and_onset": "along c", "lowest_plasmon_eV": 15.93, "interband_onset_eV": null, "reflectance_percent": {"450 nm": 40, "550 nm": 44, "633 nm": 48, "650 nm": 49}, "permittivity_at_633_nm": {"ε1": 0.25, "ε2": 14}, "interband_ε2": {"0.5 eV": 29, "0.75 eV": 26, "1 eV": 28, "1.25 eV": 27, "1.5 eV": 22, "2 eV": 14, "3 eV": 10, "5 eV": 11}, "colour_CIELAB": {"L*": 73, "a*": 0, "b*": 5, "C*": 5}, "sunlight_absorbed_by_an_opaque_piece_percent": 48, "daylight_through_a_10_nm_film_percent": 33, "width_of_hyperbolic_range_eV": 0.0, "absorption_of_a_small_sphere_in_water_um2_per_um3": {"400 to 700 nm": 17, "700 to 1350 nm": 6.0}, "mean_interband_ε2_from_800_to_2500_nm": 26}, "ground_state": {"method": "r²SCAN", "program": "our DFT code", "energy_above_hull_meV_per_atom": 6, "magnetic_order_without_4f_moments": "ferromagnetic"}, "notes_on_the_results": {"notes": ["The free electrons' plasma energy is 3.89 eV (3.7 across c and 4.2 along c). The plasmon is given for light polarised along c, where the crystal conducts best. That polarisation's ε₁ first rises through zero at 2.00 eV, but with an ε₂ of 12 that is too damped to count as a plasmon. The lowest zero that is sharp, or has little loss, is the plasmon at 15.93 eV.", "For light polarised along c, the ε₂ of the transitions between bands is already over 1 at 0.3 eV, the lowest energy that is looked at, so no onset is given. A clear window, in which it stays under 1 just above the plasmon, is looked for only where the plasmon lies under 5 eV.", "At 633 nm, by axis, ε is 0.77 + 15i across c and −0.80 + 12i along c.", "The absorption of a small sphere of it in water has no strong, clear peak between 0.5 and 5 eV, but rises to 42 μm² per μm³ by 5 eV. The sphere's plasmon needs ε₁ near −3.5 and a small ε₂.", "From 0.68 eV to 1.48 eV, ε₁ is negative for one polarisation and positive for another, and that is the widest of several such stretches. But to count as hyperbolic it has to be larger in size than ε₂ in both, and no such range is 0.05 eV wide. Within that stretch it comes nearest at 0.86 eV, where ε is 9.4 + 27i across c and −11 + 31i along c."]}, "run_times": {"this_property": ["Our DFT code, r²SCAN single point with independent-particle optics (5 atoms, 1,152 k-points, 42 empty bands, spin-polarised): 23 min on 4 vCPUs (AMD EPYC)."]}}